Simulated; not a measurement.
{"formula": "InGeO3", "space_group": "P-31m", "property": "self-trapping of a carrier as a small polaron", "of": {"carrier": "hole"}, "method": {"name": "r²SCAN supercell at one k-point, searched from several distortions in PBEsol, with the carrier's self-interaction avoided by taking its energy from an orbital of the distorted, neutral cell and its forces from a run with a twentieth of it, and corrected for the cell's size", "program": "VASP 6.6.1, with our DFT code for the permittivities, and pydefect 0.10.1 for the correction", "known_error": "In 34 cases in oxides and halides, of which only three were free holes, it agreed with measurement on whether a carrier traps itself."}, "notes": ["The remaining notes are on the crystal's structure and ground state.", "The gap of an oxide of Zn, Cd, In or tetravalent Sn in r²SCAN is often half the real one."], "caution": "Some of these results are doubtful; see the notes after them.", "values": {"trapping_energy_eV": null}, "structure": {"cell": {"a": 5.316, "c": 5.959}, "sites": [["In", "2c", "1/3", "2/3", 0], ["Ge", "2e", 0, 0, 0.2967], ["O", "6k", 0.317, 0, 0.1973]], "relaxed_in": "r²SCAN", "starting_structure": "a calculated one from the Alexandria database"}, "ground_state": {"method": "r²SCAN", "program": "our DFT code", "energy_above_hull_meV_per_atom": 82, "magnetic_order": "none"}, "notes_on_the_results": {"notes": ["The supercell has 80 atoms, and its images lie 10.6 Å apart. In that cell, at one mean-value k-point, away from Γ, VASP relaxed five starting distortions with PBEsol, and then with r²SCAN the two lowest that stayed localised. In r²SCAN, at that k-point, the undistorted cell's highest filled orbital is 73% on O, 21% on Ge and 6% on In, counting only what lies within spheres about the atoms. The hole's level is the energy of the highest filled orbital of the distorted, neutral cell.", "The numbers below aren't settled, and the hole may not be trapped at all, since it is spread over many atoms, and bound only by the correction for the cell's size.", "The hole traps itself, and gains 0.19 eV over a free one at the valence-band top. Its level lies 0.86 eV above that edge, and the distortion costs 0.67 eV of that.", "13% of its orbital is on one Ge, with 12% on another Ge and 45% in all on six O nearby. The first Ge's 3 bonds to O, of 1.80 Å, shorten by 0.03 Å, and its bond to Ge, of 2.41 Å, lengthens by 0.15 Å.", "These energies already include pydefect's correction for the cell's small size, mostly for the ions' polarisation beyond it. It lowers the hole's energy by 0.27 eV and deepens its level by 0.51 eV, but those parts depend on the supercell, and only the totals belong to the crystal. The correction uses a high-frequency permittivity of 3.7 to 4.1 by axis, and a static permittivity of 7.9 to 10.6 by axis.", "Other starting structures left the hole on and around one O (one with 1 Ge and 2 In neighbours), 0.22 eV higher.", "Hopping barrier: not settled, since at a hop's midpoint the carrier spreads too far for this cell to show whether it is still bound."]}, "run_times": {"this_property": ["Our DFT code, r²SCAN single point (10 atoms, 81 k-points): 6 s on 4 vCPUs (AMD EPYC).", "Our DFT code, r²SCAN DFPT Γ-point phonons, permittivity and Born charges with their ground state (10 atoms, 5×5×5 k-mesh, further k-points of its own for the field's response): 1.7 min on 4 vCPUs (Intel Xeon 6975P-C).", "pydefect, finite-size charge corrections, 7 runs: 3 to 8 s each on 4 vCPUs (AMD EPYC), summing to 30 s."]}}